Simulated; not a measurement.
{"formula": "Ba4Y2Cu5PdO14", "space_group": "Fmmm", "property": "magnetic ground state among collinear orders", "method": {"name": "r²SCAN+U (U = 3 eV on Cu)", "program": "dft", "known_error": "It can choose the wrong order, or give one to a crystal that really has none, and on three antiferromagnets of divalent Cu in our tests, r²SCAN with a U made the strongest coupling 1.3 to 1.9 times the measured one. Its competing phases and elements may have used any of our builds. Put on one zero, their energies agreed within 0.13 meV per atom in nine of ten, but about one magnetic run in fifty ended in another state."}, "notes": ["The moments are spins alone, and a site's is that within a sphere whose radius is about 0.4 of its atom's shortest bond.", "A label such as Cu1 counts that element's sites, in the structure's order."], "caution": "Some of these results are doubtful; see the notes after them.", "values": {"magnetic_order": "ferrimagnetic", "kind_of_order_is_decided_in_this_method": false, "net_moment_μB_per_formula_unit": 1.25, "magnetisation_T": 0.041, "site_moments_μB": {"Cu1": 0.16, "Cu2": -0.58, "Cu3": 0.58, "Pd": 0.4, "O1": 0.1, "O3": 0.16}, "spin_polarisation_at_fermi_level_percent": -30, "list_of_orders": [{"order": "the ground state's order (spins opposed in all of the Cu2–Cu3 pairs at 3.45 Å, none of the Cu1–Pd pairs at 3.81 Å, all of the Cu2–Cu3 pairs at 3.81 Å, all at 3.91 Å and all of the Cu1–Cu2 pairs at 4.16 Å)", "energy_meV_per_magnetic_atom": -59}, {"order": "spins opposed in none of the Cu2–Cu3 pairs at 3.45 Å, none of the Cu1–Pd pairs at 3.81 Å, all of the Cu2–Cu3 pairs at 3.81 Å, all at 3.91 Å and all of the Cu1–Cu2 pairs at 4.16 Å", "energy_meV_per_magnetic_atom": -58}, {"order": "spins opposed in all of the Cu2–Cu3 pairs at 3.45 Å, all of the Cu1–Pd pairs at 3.81 Å, all of the Cu2–Cu3 pairs at 3.81 Å, all at 3.91 Å and all of the Cu1–Cu2 pairs at 4.16 Å", "energy_meV_per_magnetic_atom": -58}, {"order": "spins opposed in none of the Cu2–Cu3 pairs at 3.45 Å, all of the Cu1–Pd pairs at 3.81 Å, none of the Cu2–Cu3 pairs at 3.81 Å, none at 3.91 Å and all of the Cu1–Cu2 pairs at 4.16 Å (0.3 μB on Pd)", "energy_meV_per_magnetic_atom": 0}]}, "structure": {"cell": {"a": 7.685, "b": 7.786, "c": 23.492}, "sites": [["Ba", "16j", 0.25, 0.25, 0.0945], ["Y", "8f", 0.25, 0.25, 0.25], ["Cu", "4a", 0, 0, 0], ["Cu", "8i", 0, 0, 0.1798], ["Cu", "8i", 0, 0, 0.3197], ["Pd", "4b", 0, 0, 0.5], ["O", "8h", 0, 0.242, 0], ["O", "8i", 0, 0, 0.0789], ["O", "8i", 0, 0, 0.417], ["O", "16m", 0, 0.2497, 0.1893], ["O", "16n", 0.2496, 0, 0.1895]], "relaxed_in": "r²SCAN+U (U = 3 eV on Cu)", "starting_structure": "a calculated one from the Alexandria database"}, "ground_state": {"method": "r²SCAN+U", "program": "dft", "energy_above_hull_meV_per_atom": 27}, "notes_on_the_results": {"notes": ["By their coarse meshes of k-points, the list's energies can be several meV off.", "The polarisation is averaged over about 0.1 eV, and is negative since it favours the minority spin.", "The magnetic order is undecided, since the lowest states are too close to rank with confidence. One of them has opposed spins and no net moment, and the values are for another. Spins are opposed in all of the Cu2–Cu3 pairs at 3.29 Å and in all at 3.84 Å. The pairs that O bridges at over 140° are Cu–O–Cu at 3.84 to 4.22 Å (167 to 180°), all opposed; and Cu–O–Pd at 3.89 Å (180°) and 4.24 Å (180°), all parallel.", "This is the lowest state found from 46 collinear starts. The list's distances and energies, per magnetic atom, are from rougher runs with fewer k-points, on the structure relaxed from parallel spins. With the two compared states relaxed and with the full k-points, this state lies 77 meV per magnetic atom below the state that parallel spins led to. Some spins of a parallel start turned over by themselves, so there is no relaxed parallel state to compare with. The list leaves out further states, from −56 up. The atoms that count as magnetic here are 4/5 of the Cu and all of the Pd.", "The electrons with a U may settle in several states, and this is the lowest that a search found in this cell.", "The crystal comes out as a metal with its U, which suits insulators: a U favours moments, and an order of charges or orbitals that would open a gap can be missed."]}}